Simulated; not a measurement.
{"series": "the reactions of one O vacancy (at O115, a vacancy of O) in a stack of amorphous HfO₂ on amorphous SiO₂, by the reagent", "what_changes": "the reagent", "about": "These values are gathered from the members' own records, and the series may have further members that aren't given here. A pair of members is compared in the methods that have both. The methods disagree on it if two put it in opposite orders, each by more than any stated margin, and it's otherwise too close to tell if one is within that margin. Signs are counted likewise. A percentage is null where the mean size is within the margin. Agreement between methods doesn't show that they're right.", "quantities": [{"quantity": "the barrier from the start, in eV", "methods_and_checks": [{"for": ["H that leaves"], "about": "Plane-wave PAW DFT, with waves that fade out about a cutoff of 510 eV and end at 561, the one k-point (¼, ¼, ¼) and 0.01 eV of Gaussian smearing. A learned potential proposed each route, and r²SCAN and HSE06 each relaxed its ends and its elastic band, unless a member's note says otherwise. The other hybrids are single points on HSE06's path, and the other functionals on r²SCAN's. Each member has its own lowest route, so the partner atoms can differ, as well as what the series changes. A route has a start and an end. Each is this route's own local minimum, with the reactants or the products side by side, and their lowest form can lie well under it. Against 10 measured activation energies of H₂'s reaction with dangling bonds and of the H's loss, with zero-point terms, HSE06 was 0.35 eV off on average (16% of their size). That missed our marks, but beat predicting no change between like cases. The others' mean misses were: HISS 0.36 eV (17%), r²SCAN 0.39 eV (18%). At the Si and Ge of a channel, its barriers counted from H₂ in the gas were on average 0.33 eV too low (21%), and its energies to free an H atom 0.48 eV too high (18%). Some of the measured barriers count from H₂ dissolved in the oxide, which could move that first error by 0.1 eV (6%) either way. Those are all in Si, SiGe, SiC or SiO₂, and no other material's, passivant's or step's energy was checked."}, {"for": ["H₂"], "about": "Plane-wave PAW DFT, with waves that fade out about a cutoff of 510 eV and end at 561, the one k-point (¼, ¼, ¼) and 0.01 eV of Gaussian smearing. A learned potential proposed each route, and r²SCAN and HSE06 each relaxed its ends and its elastic band, unless a member's note says otherwise. The other hybrids are single points on HSE06's path, and the other functionals on r²SCAN's. Each member has its own lowest route, so the partner atoms can differ, as well as what the series changes. A route has a start and an end. Each is this route's own local minimum, with the reactants or the products side by side, and their lowest form can lie well under it. A site alone was relaxed once from the clean stack's structure, with no search for lower forms. Against 10 measured activation energies of H₂'s reaction with dangling bonds and of the H's loss, with zero-point terms, HSE06 was 0.35 eV off on average (16% of their size). That missed our marks, but beat predicting no change between like cases. The others' mean misses were: HISS 0.36 eV (17%), r²SCAN 0.39 eV (18%). At the Si and Ge of a channel, its barriers counted from H₂ in the gas were on average 0.33 eV too low (21%), and its energies to free an H atom 0.48 eV too high (18%). Some of the measured barriers count from H₂ dissolved in the oxide, which could move that first error by 0.1 eV (6%) either way. Those are all in Si, SiGe, SiC or SiO₂, and no other material's, passivant's or step's energy was checked."}], "members": [{"member": "H that leaves", "note": "The step is H in the O vacancy → the vacancy + H on a nearby anion, in a cell of charge +1.", "HSE06": 2.88, "HISS": 3.11, "r²SCAN": 2.94}, {"member": "H₂", "note": "The step is the O vacancy + H₂ → 2 H on its cations.", "HSE06": 0.17, "HISS": 0.22, "r²SCAN": 0.1, "r²SCAN+rVV10": 0.09, "RPBE": 0.14}], "agreement": {"margin": 0.05, "all methods": {"on_each_member's_sign": {"agree": 2, "disagree": 0}, "on_each_pair's_order": {"agree": 1, "disagree": 0}}, "HISS against HSE06": {"on_each_member's_sign": {"agree": 2, "disagree": 0}, "on_each_pair's_order": {"agree": 1, "disagree": 0}, "mean_difference": 0.14, "mean_absolute_difference_as_percent_of_the_mean_size": 9.2, "mean_absolute_difference_in_changes_between_members_as_percent_of_their_mean_size": 6.6}, "r²SCAN against HSE06": {"on_each_member's_sign": {"agree": 2, "disagree": 0}, "on_each_pair's_order": {"agree": 1, "disagree": 0}, "mean_difference": -0.005, "mean_absolute_difference_as_percent_of_the_mean_size": 4.3, "mean_absolute_difference_in_changes_between_members_as_percent_of_their_mean_size": 4.8}}}, {"quantity": "the reverse barrier, in eV", "methods_and_checks": [{"for": ["H that leaves"], "about": "Plane-wave PAW DFT, with waves that fade out about a cutoff of 510 eV and end at 561, the one k-point (¼, ¼, ¼) and 0.01 eV of Gaussian smearing. A learned potential proposed each route, and r²SCAN and HSE06 each relaxed its ends and its elastic band, unless a member's note says otherwise. The other hybrids are single points on HSE06's path, and the other functionals on r²SCAN's. Each member has its own lowest route, so the partner atoms can differ, as well as what the series changes. A route has a start and an end. Each is this route's own local minimum, with the reactants or the products side by side, and their lowest form can lie well under it. Against 10 measured activation energies of H₂'s reaction with dangling bonds and of the H's loss, with zero-point terms, HSE06 was 0.35 eV off on average (16% of their size). That missed our marks, but beat predicting no change between like cases. The others' mean misses were: HISS 0.36 eV (17%), r²SCAN 0.39 eV (18%). At the Si and Ge of a channel, its barriers counted from H₂ in the gas were on average 0.33 eV too low (21%), and its energies to free an H atom 0.48 eV too high (18%). Some of the measured barriers count from H₂ dissolved in the oxide, which could move that first error by 0.1 eV (6%) either way. Those are all in Si, SiGe, SiC or SiO₂, and no other material's, passivant's or step's energy was checked."}, {"for": ["H₂"], "about": "Plane-wave PAW DFT, with waves that fade out about a cutoff of 510 eV and end at 561, the one k-point (¼, ¼, ¼) and 0.01 eV of Gaussian smearing. A learned potential proposed each route, and r²SCAN and HSE06 each relaxed its ends and its elastic band, unless a member's note says otherwise. The other hybrids are single points on HSE06's path, and the other functionals on r²SCAN's. Each member has its own lowest route, so the partner atoms can differ, as well as what the series changes. A route has a start and an end. Each is this route's own local minimum, with the reactants or the products side by side, and their lowest form can lie well under it. A site alone was relaxed once from the clean stack's structure, with no search for lower forms. Against 10 measured activation energies of H₂'s reaction with dangling bonds and of the H's loss, with zero-point terms, HSE06 was 0.35 eV off on average (16% of their size). That missed our marks, but beat predicting no change between like cases. The others' mean misses were: HISS 0.36 eV (17%), r²SCAN 0.39 eV (18%). At the Si and Ge of a channel, its barriers counted from H₂ in the gas were on average 0.33 eV too low (21%), and its energies to free an H atom 0.48 eV too high (18%). Some of the measured barriers count from H₂ dissolved in the oxide, which could move that first error by 0.1 eV (6%) either way. Those are all in Si, SiGe, SiC or SiO₂, and no other material's, passivant's or step's energy was checked."}], "members": [{"member": "H that leaves", "note": "The step is H in the O vacancy → the vacancy + H on a nearby anion, in a cell of charge +1.", "HSE06": 0.25, "HISS": 0.3, "r²SCAN": 0.19}, {"member": "H₂", "note": "The step is the O vacancy + H₂ → 2 H on its cations.", "HSE06": 2.36, "HISS": 2.59, "r²SCAN": 2.3, "r²SCAN+rVV10": 2.28, "RPBE": 2.01}], "agreement": {"margin": 0.05, "all methods": {"on_each_member's_sign": {"agree": 2, "disagree": 0}, "on_each_pair's_order": {"agree": 1, "disagree": 0}}, "HISS against HSE06": {"on_each_member's_sign": {"agree": 2, "disagree": 0}, "on_each_pair's_order": {"agree": 1, "disagree": 0}, "mean_difference": 0.14, "mean_absolute_difference_as_percent_of_the_mean_size": 10.7, "mean_absolute_difference_in_changes_between_members_as_percent_of_their_mean_size": 8.5}, "r²SCAN against HSE06": {"on_each_member's_sign": {"agree": 2, "disagree": 0}, "on_each_pair's_order": {"agree": 1, "disagree": 0}, "mean_difference": -0.06, "mean_absolute_difference_as_percent_of_the_mean_size": 4.6, "mean_absolute_difference_in_changes_between_members_as_percent_of_their_mean_size": 0.0}}}, {"quantity": "the reaction energy, in eV", "methods_and_checks": [{"for": ["H that leaves"], "about": "Plane-wave PAW DFT, with waves that fade out about a cutoff of 510 eV and end at 561, the one k-point (¼, ¼, ¼) and 0.01 eV of Gaussian smearing. A learned potential proposed each route, and r²SCAN and HSE06 each relaxed its ends and its elastic band, unless a member's note says otherwise. The other hybrids are single points on HSE06's path, and the other functionals on r²SCAN's. Each member has its own lowest route, so the partner atoms can differ, as well as what the series changes. A route has a start and an end. Each is this route's own local minimum, with the reactants or the products side by side, and their lowest form can lie well under it. Against 10 measured activation energies of H₂'s reaction with dangling bonds and of the H's loss, with zero-point terms, HSE06 was 0.35 eV off on average (16% of their size). That missed our marks, but beat predicting no change between like cases. The others' mean misses were: HISS 0.36 eV (17%), r²SCAN 0.39 eV (18%). At the Si and Ge of a channel, its barriers counted from H₂ in the gas were on average 0.33 eV too low (21%), and its energies to free an H atom 0.48 eV too high (18%). Some of the measured barriers count from H₂ dissolved in the oxide, which could move that first error by 0.1 eV (6%) either way. Those are all in Si, SiGe, SiC or SiO₂, and no other material's, passivant's or step's energy was checked."}, {"for": ["H₂"], "about": "Plane-wave PAW DFT, with waves that fade out about a cutoff of 510 eV and end at 561, the one k-point (¼, ¼, ¼) and 0.01 eV of Gaussian smearing. A learned potential proposed each route, and r²SCAN and HSE06 each relaxed its ends and its elastic band, unless a member's note says otherwise. The other hybrids are single points on HSE06's path, and the other functionals on r²SCAN's. Each member has its own lowest route, so the partner atoms can differ, as well as what the series changes. A route has a start and an end. Each is this route's own local minimum, with the reactants or the products side by side, and their lowest form can lie well under it. A site alone was relaxed once from the clean stack's structure, with no search for lower forms. Against 10 measured activation energies of H₂'s reaction with dangling bonds and of the H's loss, with zero-point terms, HSE06 was 0.35 eV off on average (16% of their size). That missed our marks, but beat predicting no change between like cases. The others' mean misses were: HISS 0.36 eV (17%), r²SCAN 0.39 eV (18%). At the Si and Ge of a channel, its barriers counted from H₂ in the gas were on average 0.33 eV too low (21%), and its energies to free an H atom 0.48 eV too high (18%). Some of the measured barriers count from H₂ dissolved in the oxide, which could move that first error by 0.1 eV (6%) either way. Those are all in Si, SiGe, SiC or SiO₂, and no other material's, passivant's or step's energy was checked."}], "members": [{"member": "H that leaves", "note": "The step is H in the O vacancy → the vacancy + H on a nearby anion, in a cell of charge +1.", "HSE06": 2.63, "HISS": 2.81, "r²SCAN": 2.75}, {"member": "H₂", "note": "The step is the O vacancy + H₂ → 2 H on its cations.", "HSE06": -2.19, "HISS": -2.37, "r²SCAN": -2.2, "r²SCAN+rVV10": -2.19, "RPBE": -1.88}], "agreement": {"margin": 0.05, "all methods": {"on_each_member's_sign": {"agree": 2, "disagree": 0}, "on_each_pair's_order": {"agree": 1, "disagree": 0}}, "HISS against HSE06": {"on_each_member's_sign": {"agree": 2, "disagree": 0}, "on_each_pair's_order": {"agree": 1, "disagree": 0}, "mean_difference": 0.0, "mean_absolute_difference_as_percent_of_the_mean_size": 7.5, "mean_absolute_difference_in_changes_between_members_as_percent_of_their_mean_size": 7.5}, "r²SCAN against HSE06": {"on_each_member's_sign": {"agree": 2, "disagree": 0}, "on_each_pair's_order": {"agree": 1, "disagree": 0}, "mean_difference": 0.055, "mean_absolute_difference_as_percent_of_the_mean_size": 2.7, "mean_absolute_difference_in_changes_between_members_as_percent_of_their_mean_size": 2.7}}}]}